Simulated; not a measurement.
{"title": "Si₂H₆(g) → SiH₃* + SiH₃*, at the two atoms of one dimer (bare Ge and bare Ga) on otherwise H-covered Ge(001)-2×1", "sort": "dissociative adsorption", "process": "epitaxy on Ge from the vapour, or its doping, pretreatment or contamination", "equation": "Si₂H₆(g) → SiH₃* + SiH₃*", "surface": "H-covered Ge(001)-2×1: rows of dimers, eight to a cell. Each dangling bond bears H, except at the reacting site. The site is the two atoms of one dimer (Ge and Ga), which are bare. What it costs to uncover a site isn't counted. In the equation, * marks a group on the surface.", "molecules": ["disilane"], "series": [{"series": "dissociative adsorption, as the site's atoms change (reaction: Si₂H₆(g) → SiH₃* + SiH₃*; crystal: Ge; face: (001)-2×1; cover of the other sites: H; site: the two atoms of one dimer)", "what_changes": "the site's atoms", "here": "at the two atoms of one dimer (bare Ge and bare Ga)"}, {"series": "dissociative adsorption, as the reaction changes (crystal: Ge; face: (001)-2×1; cover of the other sites: H; at the two atoms of one dimer (bare Ge and bare Ga))", "what_changes": "the reaction", "here": "Si₂H₆(g) → SiH₃* + SiH₃*"}], "method": {"slab": "The slab has 7 atomic layers, and was built at the bulk's r²SCAN+rVV10 lattice constants. Its lowest two layers are held, as is the underside's ending of H. The top's reconstruction and cover were chosen, and weren't tested against others. For this record DFT relaxed all but the 64 held atoms of the slab's 158 (GaGe₁₁₁H₄₆), in a periodic cell of 16.00 by 16.00 Å at 90° (2.56 nm²) that is 27.5 Å high.", "dft": "Plane-wave PAW DFT in our DFT code, with a cutoff of 510 eV (around which the plane waves fade out), the single k-point (0.25, 0.25), Gaussian smearing of 0.02 eV and a dipole correction. Each gas is one molecule in a box, at the same cutoff. Structures were converged on r²SCAN+rVV10's own forces, to 0.03 eV/Å unless a doubt says otherwise, by our optimiser, in which a learned potential only chooses the next point. Each energy is then a single point with a search for lower electronic states, magnetic ones included. The values in HSE06-D3(BJ), rev-vdW-DF2 and RPBE are such single points on r²SCAN+rVV10's structures, and not those methods' own minima or saddles. RPBE has no dispersion term, so can put a state that dispersion binds, as it does a large adsorbed molecule, far too high.", "search": "Paths were searched with the potential PET-MAD (PET-MAD-S 1.6, learned from r²SCAN without spin), with D3(BJ) added. From 2 choices of reacting atoms it relaxed 123 poses with the bonds half made, tried to climb from 18 of them to saddles, and drove the bonds from 10 other starts, and found 15 paths, repeats included. The choices were of these sorts: SiH₃ goes to the Ge atom and SiH₃ to the Ga atom; SiH₃ goes to the Ga atom and SiH₃ to the Ge atom. 2 of the lowest paths were then tried in DFT. The record gives one that runs downhill from the gas if there is one, and otherwise the lowest, preferring those without side reactions. Each saddle has a negative curvature in DFT, and was followed down on both sides. A lower path, or another reaction altogether, may exist. Any barrier between the gas and the path's start wasn't searched for in DFT.", "clusters": "A value “on a cluster” is the slab's in HSE06-D3(BJ), plus the named method's less HSE06-D3(BJ)'s on H18GaGe8Si2, which is cut from each structure around the reacting atoms, with H on its 12 cut bonds. A gas is its own cluster. Those runs are our DFT code's, all-electron and scalar-relativistic, with the functionals in x2c-TZVPPall with added diffuse functions, and with no counterpoise correction. Whatever the cluster leaves out, such as most of a molecule's binding by dispersion, stays the hybrid's. As a test of the cut, the change from r²SCAN+rVV10 to HSE06-D3(BJ) in the barrier differs by 0.01 eV between cluster and slab, or 2% of that value.", "zero_point_terms": "They are harmonic, from the vibrations of 14 atoms at and around the reacting bonds, with all the others held. Each is for r²SCAN+rVV10's own states, and needn't suit a method whose value is between others.", "warnings": "The optimiser's points go through the program's interface for dynamics, which can warn of a trajectory's energy whenever the search jumps to an unrelated structure. A real change of electronic state at a given structure shows against its single point, and is then listed as a doubt."}, "known_errors": ["This sort of step missed our check against measurements. Against 3 measured activation energies of hydrides' and HCl's sticking on Si(001) and Ge(001), with zero-point terms added and the lowest of our mechanisms for each, r²SCAN+rVV10 was off by 0.33 eV on average (98% of their mean size), and too low in each. On the same structures the error was 0.26 eV (77%) in HSE06-D3(BJ), 0.21 eV (62%) in rev-vdW-DF2, 0.19 eV (57%) in RPBE. An apparent activation energy of sticking is only a rough measure of the saddle's energy from the gas.", "In 94 random steps of this kind, a second search with two to four times the tries found a path more than 0.1 eV lower, or one with no barrier, in 6, where barriers averaged 1.0 eV. Six slower ones hadn't ended, and neither search can find a mechanism that wasn't among its routes.", "On our structures, mostly of non-metals, VASP's single points repeated 133 of r²SCAN+rVV10's barriers to 0.008 eV on average (1% of their mean size), and 159 reaction energies to 0.012 eV (1%). A finer k-mesh moved such values by under 0.01 eV on average (under 1%), and by 0.17 eV at most.", "Energies are electronic ones, extrapolated to no smearing, with no zero-point, thermal or entropy terms and no spin–orbit coupling. They hold for this slab and coverage, and the slab's size wasn't varied for this case."], "reacting_bonds": {"site_and_mechanism": "SiH₃ goes to the Ge atom and SiH₃ to the Ga atom", "bonds_to_form": ["Si159–Ge11", "Si160–Ga12"], "bonds_to_break": ["Si159–Si160"]}, "outcome": "One saddle was found on the path.", "values": [{"quantity": "barrier", "definition": "The energy of the saddle less that of the path's start.", "eV": {"r²SCAN+rVV10": 0.61, "HSE06-D3(BJ)": 0.62, "rev-vdW-DF2": 0.63, "RPBE": 0.73, "ωB97M-V on a cluster": 0.8}, "agreement": "The slab's 3 methods with dispersion span 0.02 eV, or 3% of r²SCAN+rVV10's value.", "zero_point_term_to_add_eV": {"r²SCAN+rVV10": -0.07}}, {"quantity": "saddle's energy from the gas", "definition": "The energy of the saddle less that of the reactants apart. It's negative where the saddle lies below the gas's level.", "eV": {"r²SCAN+rVV10": 0.17, "HSE06-D3(BJ)": 0.03, "rev-vdW-DF2": 0.27, "RPBE": 0.89, "ωB97M-V on a cluster": 0.3}, "agreement": "The slab's 3 methods with dispersion agree on the sign, and span 0.24 eV, or 141% of r²SCAN+rVV10's value. RPBE, without dispersion, has the same sign as r²SCAN+rVV10.", "zero_point_term_to_add_eV": {"r²SCAN+rVV10": -0.04}}, {"quantity": "reverse barrier", "definition": "The energy of the saddle less that of the path's end.", "eV": {"r²SCAN+rVV10": 1.31, "HSE06-D3(BJ)": 1.25, "rev-vdW-DF2": 1.44, "RPBE": 1.57, "ωB97M-V on a cluster": null}, "agreement": "The slab's 3 methods with dispersion span 0.19 eV, or 15% of r²SCAN+rVV10's value.", "zero_point_term_to_add_eV": {"r²SCAN+rVV10": -0.03}}, {"quantity": "largest rise", "definition": "Each method's own largest rise from one state to a later one, between the reactants and the products, among the states that it calculated. In r²SCAN+rVV10 it's from the path's start to the saddle.", "eV": {"r²SCAN+rVV10": 0.61, "HSE06-D3(BJ)": 0.62, "rev-vdW-DF2": 0.63, "RPBE": 0.89, "ωB97M-V on a cluster": 0.8}, "agreement": "The slab's 3 methods with dispersion span 0.02 eV, or 3% of r²SCAN+rVV10's value.", "zero_point_term_to_add_eV": {"r²SCAN+rVV10": -0.07}}, {"quantity": "adsorption energy", "definition": "The energy of the path's start less that of the reactants apart. It's negative where the gas binds, before it reacts. Only places near the reacting sites were searched.", "eV": {"r²SCAN+rVV10": -0.44, "HSE06-D3(BJ)": -0.59, "rev-vdW-DF2": -0.36, "RPBE": 0.16, "ωB97M-V on a cluster": -0.5}, "agreement": "The slab's 3 methods with dispersion agree on the sign, and span 0.23 eV, or 52% of r²SCAN+rVV10's value. RPBE, without dispersion, has the opposite sign to r²SCAN+rVV10.", "zero_point_term_to_add_eV": {"r²SCAN+rVV10": 0.03}}, {"quantity": "reaction energy", "definition": "The energy of the path's end less that of the reactants apart. It's negative where the step releases energy. The product is the minimum in which this path ends, and may not be the lowest.", "eV": {"r²SCAN+rVV10": -1.14, "HSE06-D3(BJ)": -1.22, "rev-vdW-DF2": -1.17, "RPBE": -0.67, "ωB97M-V on a cluster": null}, "agreement": "The slab's 3 methods with dispersion agree on the sign, and span 0.08 eV, or 7% of r²SCAN+rVV10's value. RPBE, without dispersion, has the same sign as r²SCAN+rVV10.", "zero_point_term_to_add_eV": {"r²SCAN+rVV10": 0.0}}], "rate_constants": {"about": "log₁₀ of rates in s⁻¹ over one saddle at one site, by harmonic transition-state theory. Each takes its method's energies, and r²SCAN+rVV10's quantum vibrations of the atoms that the zero-point terms cover, with those under 50 cm⁻¹ raised to that. The spread is that of the methods with dispersion. It isn't the whole error, since tunnelling, other paths, anharmonic motion and the other atoms' entropy are left out. None is given where a barrier is too low for the theory, or from a molecule that the method binds by under 3kT. They haven't been checked against measurements, and aren't rates of growth or etching.", "tables": [{"of": "From the gas over the saddle. It's for a free site and an ideal gas at 1 Torr, and holds while adsorbed molecules mostly desorb again. None is given where they would mostly fill the site.", "rates": [{"celsius": 300, "log10_per_second": {"r²SCAN+rVV10": 0.4, "HSE06-D3(BJ)": 1.6, "rev-vdW-DF2": -0.5, "RPBE": -6.0, "ωB97M-V on a cluster": -0.8}, "spread_in_decades": 2.4}, {"celsius": 400, "log10_per_second": {"r²SCAN+rVV10": 0.7, "HSE06-D3(BJ)": 1.7, "rev-vdW-DF2": -0.1, "RPBE": -4.7, "ωB97M-V on a cluster": -0.3}, "spread_in_decades": 2.0}, {"celsius": 500, "log10_per_second": {"r²SCAN+rVV10": 0.9, "HSE06-D3(BJ)": 1.8, "rev-vdW-DF2": 0.2, "RPBE": -3.8, "ωB97M-V on a cluster": 0.0}, "spread_in_decades": 1.8}]}, {"of": "From the path's start over the saddle. The molecule can desorb instead, so this doesn't rank gases by how readily they react.", "rates": [{"celsius": 300, "log10_per_second": {"r²SCAN+rVV10": 7.4, "HSE06-D3(BJ)": 7.3, "rev-vdW-DF2": 7.3, "RPBE": null, "ωB97M-V on a cluster": 5.7}, "spread_in_decades": 1.7}, {"celsius": 400, "log10_per_second": {"r²SCAN+rVV10": 8.2, "HSE06-D3(BJ)": 8.1, "rev-vdW-DF2": 8.0, "RPBE": null, "ωB97M-V on a cluster": 6.7}, "spread_in_decades": 1.5}, {"celsius": 500, "log10_per_second": {"r²SCAN+rVV10": 8.7, "HSE06-D3(BJ)": 8.6, "rev-vdW-DF2": 8.6, "RPBE": null, "ωB97M-V on a cluster": 7.5}, "spread_in_decades": 1.2}]}, {"of": "Backwards from the path's end over the saddle.", "rates": [{"celsius": 300, "log10_per_second": {"r²SCAN+rVV10": 0.0, "HSE06-D3(BJ)": 0.5, "rev-vdW-DF2": -1.1, "RPBE": -2.2}, "spread_in_decades": 1.6}, {"celsius": 400, "log10_per_second": {"r²SCAN+rVV10": 1.7, "HSE06-D3(BJ)": 2.1, "rev-vdW-DF2": 0.7, "RPBE": -0.3}, "spread_in_decades": 1.4}, {"celsius": 500, "log10_per_second": {"r²SCAN+rVV10": 2.9, "HSE06-D3(BJ)": 3.3, "rev-vdW-DF2": 2.0, "RPBE": 1.2}, "spread_in_decades": 1.3}]}]}, "notes": ["HSE06-D3(BJ)'s values, and those on a cluster that build on them, are less sure, since the program warned of the path's end (gap may close).", "ωB97M-V on a cluster gave no energy for the path's end. A closed shell or a doublet on the cluster can't stand for the slab's spin."], "states": {"about": "All of these are r²SCAN+rVV10's, unless a key names another method. An atom's number is its place in the cell, and a bonded neighbour is any atom within about 1.3 times the sum of the covalent radii, which at a saddle can be a mere contact. Energies count from the surface before the step, with any arriving gas far away. An imaginary wavenumber is from DFT's curvature along a direction that the optimiser's model gave, so its size is a lower limit. Stiff vibrations are the harmonic ones above 1300 cm⁻¹, of the atoms around the reacting bonds alone. Bader's charges are left out where their basins were doubtful, and on a slab with covalent bonds between like atoms, where their signs can mislead. Löwdin's are on another scale, and are too positive by the electrons that their orbitals miss, as their mean shows. Atoms' moments are Hirshfeld's. A slab's gap and edges are those of the whole thin slab at its k-points, surface states and underside included, so they aren't the material's own. Those points omit Γ, so they can overstate even the slab's gap, and serve only to compare states. Where a molecule has no bound empty level, its LUMO is a state of its box. The dipole is the whole cell's, and is positive where its positive end is on top.", "in_order": [{"state": "the surface before the step", "is": "a minimum", "bonded_neighbours_Å": {"Ge11": "Ge27 2.45, Ge23 2.45, Ga12 2.48", "Ga12": "Ge28 2.41, Ge24 2.41, Ge11 2.48"}, "loewdin_charges_e": {"Ge11": -0.02, "Ga12": 0.13, "mean of all atoms": 0.03}, "moments_muB": {"cell": 1.0, "Ge11": 0.53}, "gap_eV": {"r²SCAN+rVV10": 0.83, "HSE06-D3(BJ)": 1.15}, "band_edges_from_the_vacuum_eV": {"r²SCAN+rVV10": {"highest_filled": -4.98, "lowest_empty": -4.15}, "HSE06-D3(BJ)": {"highest_filled": -5.12, "lowest_empty": -3.97}}, "dipole_e_Å": 0.23}, {"state": "the arriving gas", "is": "a molecule of Si₂H₆", "lengths_Å": {"Si159–Si160": 2.34}, "stiff_vibrations_per_cm": [2209, 2214, 2215, 2216, 2224, 2225], "bonded_neighbours_Å": {"Si159": "H164 1.48, H165 1.48, H166 1.48, Si160 2.34", "Si160": "H163 1.48, H162 1.48, H161 1.48, Si159 2.34"}, "loewdin_charges_e": {"Si159": 0.4, "Si160": 0.4, "mean of all atoms": 0.05}, "homo_lumo_gap_eV": {"r²SCAN+rVV10": 7.19, "HSE06-D3(BJ)": 7.45}}, {"state": "the path's start", "is": "a minimum", "energy_eV": -0.44, "lengths_Å": {"Si159–Ge11": 3.77, "Si160–Ga12": 3.11, "Si159–Si160": 2.34}, "stiff_vibrations_per_cm": [1941, 2202, 2210, 2227, 2233, 2239], "bonded_neighbours_Å": {"Ge11": "Ge23 2.45, Ge27 2.45, Ga12 2.50", "Ga12": "H163 1.97, Ge24 2.41, Ge28 2.41, Ge11 2.50", "Si159": "H164 1.48, H166 1.48, H165 1.49, Si160 2.34", "Si160": "H162 1.48, H161 1.49, H163 1.53, Si159 2.34"}, "loewdin_charges_e": {"Ge11": -0.05, "Ga12": 0.06, "Si159": 0.4, "Si160": 0.45, "mean of all atoms": 0.03}, "moments_muB": {"cell": 1.0, "Ge11": 0.5}, "gap_eV": {"r²SCAN+rVV10": 0.83, "HSE06-D3(BJ)": 1.16}, "dipole_e_Å": 0.5, "other_bonds_since_the_reactants": "Ga12–H163 formed"}, {"state": "the saddle", "is": "a saddle", "energy_eV": 0.17, "lengths_Å": {"Si159–Ge11": 2.56, "Si160–Ga12": 2.99, "Si159–Si160": 2.49}, "angles_deg": {"Si160–Si159–Ge11": 76, "Si159–Si160–Ga12": 99}, "imaginary_wavenumber_per_cm": 200, "stiff_vibrations_per_cm": [1802, 1988, 2066, 2144, 2202, 2210], "bonded_neighbours_Å": {"Ge11": "Ge23 2.44, Ge27 2.45, Ga12 2.48, Si159 2.56", "Ga12": "H163 1.98, Ge28 2.41, Ge24 2.41, Ge11 2.48, Si160 2.99", "Si159": "H166 1.49, H165 1.51, H164 1.51, Si160 2.49, Ge11 2.56", "Si160": "H162 1.49, H161 1.49, H163 1.55, Si159 2.49, Ga12 2.99"}, "loewdin_charges_e": {"Ge11": -0.04, "Ga12": 0.06, "Si159": 0.35, "Si160": 0.47, "mean of all atoms": 0.03}, "moments_muB": {"cell": 1.0, "Si160": 0.25, "Ge11": 0.19}, "gap_eV": {"r²SCAN+rVV10": 0.73, "HSE06-D3(BJ)": 1.06}, "dipole_e_Å": 0.28, "other_bonds_since_the_reactants": "Ga12–H163 formed"}, {"state": "the path's end", "is": "a minimum", "energy_eV": -1.14, "lengths_Å": {"Si159–Ge11": 2.37, "Si160–Ga12": 2.39, "Si159–Si160": 4.64}, "stiff_vibrations_per_cm": [2180, 2188, 2190, 2196, 2206, 2208], "bonded_neighbours_Å": {"Ge11": "Si159 2.37, Ge27 2.45, Ge23 2.46, Ga12 2.50", "Ga12": "Si160 2.39, Ge11 2.50, Ge24 2.50, Ge28 2.55", "Si159": "H166 1.49, H165 1.49, H164 1.49, Ge11 2.37", "Si160": "H162 1.49, H161 1.49, H163 1.49, Ga12 2.39"}, "loewdin_charges_e": {"Ge11": -0.07, "Ga12": -0.09, "Si159": 0.43, "Si160": 0.35, "mean of all atoms": 0.03}, "moments_muB": {"cell": 1.0, "Ge28": 0.12}, "gap_eV": {"r²SCAN+rVV10": 0.14, "HSE06-D3(BJ)": 0.33}, "dipole_e_Å": -0.04}]}, "structures": {"about": "Positions in Å of the reacting groups and the atoms that hold them, with the vacuum along +z. The slab is periodic in its plane, so two bonded atoms may be printed a cell apart. The minima and saddles are r²SCAN+rVV10's.", "the path's start": "Ge11 8.69 8.00 15.40; Ga12 11.17 8.00 15.12; Ge23 8.09 6.01 14.09; Ge24 11.93 5.94 14.11; Ge27 8.09 9.99 14.10; Ge28 11.94 10.06 14.12; Si159 9.62 9.15 18.87; Si160 11.18 7.54 18.20; H161 12.29 7.34 19.17; H162 10.60 6.22 17.86; H163 11.91 8.04 16.96; H164 8.26 8.56 18.91; H165 9.98 9.64 20.22; H166 9.66 10.28 17.92", "the saddle": "Ge11 8.70 8.00 15.31; Ga12 11.17 8.00 15.13; Ge23 8.09 5.98 14.08; Ge24 11.94 5.95 14.13; Ge27 8.09 10.02 14.07; Ge28 11.93 10.06 14.12; Si159 7.91 8.23 17.72; Si160 10.28 7.49 17.93; H161 10.79 7.63 19.33; H162 10.32 6.06 17.55; H163 11.40 8.15 17.09; H164 6.49 8.12 17.19; H165 7.77 7.31 18.92; H166 8.05 9.63 18.19", "the path's end": "Ge11 8.73 8.00 15.44; Ga12 11.23 8.01 15.58; Ge23 8.12 6.04 14.09; Ge24 11.89 6.10 14.10; Ge27 8.11 9.96 14.10; Ge28 11.88 9.96 14.08; Si159 7.57 7.95 17.50; Si160 12.19 8.20 17.76; H161 11.48 9.24 18.56; H162 12.11 6.92 18.51; H163 13.63 8.60 17.69; H164 6.12 7.69 17.30; H165 8.12 6.88 18.36; H166 7.72 9.25 18.21"}, "run_times": ["relaxations with the learned potential PET-MAD and D3(BJ) (158 atoms): 37 s on 8 vCPUs (Intel Xeon).", "search for the step's paths with the learned potential PET-MAD and D3(BJ) (166 atoms): 3,250 s on 16 vCPUs (AMD EPYC).", "r²SCAN+rVV10 relaxation in our DFT code, with the learned potential PET-MAD choosing the steps, 4 runs (158 to 166 atoms): 562 to 1,324 s each on 16 vCPUs (AMD EPYC, Intel Xeon).", "r²SCAN+rVV10 single point in our DFT code, with a search for lower electronic states, 7 runs (158 to 166 atoms): 420 to 885 s each on 16 vCPUs (AMD EPYC, Intel Xeon).", "r²SCAN+rVV10 relaxation of a molecule in our DFT code, with the learned potential PET-MAD choosing the steps (8 atoms): 16 s on 8 vCPUs (AMD EPYC).", "r²SCAN+rVV10 single point of a molecule in our DFT code, with a search for lower electronic states (8 atoms): 25 s on 8 vCPUs (AMD EPYC).", "r²SCAN+rVV10 search for saddles and their ends in our DFT code, with the learned potential PET-MAD choosing the steps (166 atoms): 8,510 s on 16 vCPUs (AMD EPYC).", "rev-vdW-DF2 single point of a molecule in our DFT code, with a search for lower electronic states (8 atoms): 11 s on 8 vCPUs (AMD EPYC).", "RPBE single point of a molecule in our DFT code, with a search for lower electronic states (8 atoms): 6 s on 8 vCPUs (AMD EPYC).", "HSE06-D3(BJ) single point of a molecule in our DFT code, with a search for lower electronic states (8 atoms): 13 s on 8 vCPUs (AMD EPYC).", "rev-vdW-DF2 single point in our DFT code, with a search for lower electronic states (158 atoms): 336 s on 16 vCPUs (AMD EPYC).", "RPBE single point in our DFT code, with a search for lower electronic states (158 atoms): 358 s on 16 vCPUs (AMD EPYC).", "HSE06-D3(BJ) single point in our DFT code, with a search for lower electronic states (158 atoms): 43 s on one H100.", "rev-vdW-DF2 single points on 3 structures in our DFT code, with a search for lower electronic states (166 atoms): 1,050 s on 16 vCPUs (AMD EPYC).", "RPBE single points on 3 structures in our DFT code, with a search for lower electronic states (166 atoms): 1,555 s on 16 vCPUs (AMD EPYC).", "HSE06-D3(BJ) single points on 3 structures in our DFT code, with a search for lower electronic states (166 atoms): 127 s on one H100.", "r²SCAN+rVV10 force constants by finite differences in our DFT code, 4 runs (158 to 166 atoms): 4,774 to 7,940 s each on 16 vCPUs (AMD EPYC, Intel Xeon, Intel Xeon Platinum 8488C).", "r²SCAN+rVV10 force constants by finite differences in our DFT code (8 atoms): 80 s on 8 vCPUs (AMD EPYC).", "single points of a molecule or a capped cluster in HSE06-D3(BJ), ωB97M-V, r²SCAN+rVV10, in a triple-zeta basis, in our DFT code, 2 runs (8 to 21 atoms): 5 to 73 s each on 8 vCPUs (AMD EPYC).", "single points of a molecule or a capped cluster in HSE06-D3(BJ), ωB97M-V, r²SCAN+rVV10, in a triple-zeta basis, in our DFT code, 2 runs (29 atoms): 77 to 90 s each on 16 vCPUs (AMD EPYC 9755, Intel Xeon 6975P-C)."]}